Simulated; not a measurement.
{"material": "amorphous Ge₁₉Te₇₃Se₈", "nominal_atomic_percent": {"Ge": 19.0, "Se": 8.0, "Te": 73.0}, "how_its_cells_were_made": "A learned potential (a NEP) cooled 6 melts of about 100 atoms (starting temperature 1200 K) at 0.7 K/ps, under 0.3 GPa, and another, PET-MAD, annealed them. VASP, in r²SCAN+rVV10 without spin, then relaxed each glass's atoms and volume at 0 K. The melts were cooled under a load, which was chosen to bring six trial glasses near their measured densities. So fast a quench leaves more disorder than a real glass has, and the composition may really crystallise or unmix.", "cell": "Number 1 of 5. One cell's values scatter about the glass's.", "atoms_in_the_cell": {"Ge": 19, "Se": 8, "Te": 73}, "structure": {"method": "A learned potential's quench, last relaxed in r²SCAN+rVV10 by our DFT code.", "cubic_cell_side_angstrom": 15.359, "positions_angstrom": {"Ge": [[14.55, 6.48, 10.11], [8.98, 7.86, 2.46], [12.85, 1.14, 7.64], [8.62, 8.93, 13.85], [8.3, 1.03, 3.27], [11.82, 9.64, 0.18], [11.67, 7.15, 15.16], [5.27, 14.12, 3.23], [14.97, 11.95, 14.29], [14.38, 9.82, 2.35], [5.04, 10.42, 14.01], [14.65, 4.4, 6.93], [6.93, 12.83, 4.64], [8.58, 2.78, 5.85], [9.84, 10.68, 5.51], [3.97, 11.84, 6.01], [10.16, 3.92, 7.39], [6.52, 9.75, 10.85], [11.31, 7.36, 8.26]], "Se": [[4.74, 11.16, 11.72], [8.04, 13.4, 10.54], [12.08, 10.42, 2.44], [9.0, 3.31, 3.52], [5.81, 10.76, 4.93], [12.32, 5.73, 9.72], [9.15, 9.68, 0.81], [9.15, 12.35, 3.89]], "Te": [[13.87, 6.26, 14.25], [4.64, 7.46, 8.57], [0.36, 4.6, 11.52], [12.32, 7.79, 5.82], [7.1, 2.01, 10.5], [10.62, 1.83, 8.88], [14.38, 8.74, 11.39], [2.1, 10.05, 6.29], [9.27, 3.15, 11.72], [5.84, 7.21, 11.21], [1.25, 3.73, 15.07], [2.66, 9.93, 14.82], [13.01, 1.64, 1.44], [7.23, 14.12, 6.95], [15.05, 7.69, 3.7], [2.79, 5.93, 11.64], [15.01, 13.49, 1.09], [9.03, 15.21, 1.07], [5.72, 1.33, 3.48], [1.79, 11.83, 12.85], [1.09, 0.84, 2.84], [8.53, 10.99, 12.07], [10.03, 6.85, 13.16], [6.03, 2.76, 6.58], [2.21, 2.24, 4.92], [6.16, 8.03, 14.12], [6.52, 9.55, 8.22], [15.06, 0.44, 13.54], [13.11, 12.39, 12.52], [11.03, 6.3, 2.17], [12.64, 0.73, 12.29], [11.67, 14.51, 1.49], [14.91, 2.44, 8.6], [1.41, 13.74, 10.08], [9.01, 6.06, 8.3], [0.64, 4.46, 4.66], [3.62, 8.82, 2.95], [14.42, 10.34, 9.15], [14.61, 9.4, 15.06], [4.36, 1.96, 13.24], [3.23, 5.5, 14.44], [0.43, 6.56, 7.83], [6.77, 6.6, 1.8], [4.78, 14.6, 12.65], [4.93, 12.54, 8.41], [12.92, 14.05, 8.48], [12.45, 10.5, 5.93], [4.85, 13.97, 0.61], [12.92, 1.29, 4.99], [6.23, 5.48, 4.22], [11.13, 3.06, 0.02], [1.48, 0.9, 11.49], [11.0, 9.64, 9.51], [14.91, 13.43, 6.7], [6.58, 2.15, 14.93], [13.29, 13.94, 4.5], [2.64, 1.41, 0.53], [0.72, 11.71, 2.9], [7.56, 14.75, 12.6], [6.57, 11.88, 0.2], [4.32, 7.4, 5.19], [12.58, 3.51, 13.1], [11.08, 11.84, 14.24], [12.19, 4.46, 5.81], [3.4, 14.88, 8.54], [3.06, 13.88, 4.67], [9.4, 0.23, 5.6], [6.2, 4.17, 8.95], [1.68, 7.2, 1.84], [1.85, 10.71, 9.03], [8.55, 8.45, 4.99], [8.0, 4.31, 13.97], [9.25, 11.4, 8.03]]}}, "density": {"method": "The volume that VASP's r²SCAN+rVV10 gave after the learned potential's quench.", "known_error": "It was about 4% under the measured density in 32 chalcogenide glasses and films.", "g_per_cm3": 5.19}, "thermal_conductivity": {"method": "Calculated by the harmonic theory of Allen and Feldman, in r²SCAN+rVV10 without spin, by our plane-wave PAW DFT code. That relaxed the cell's atoms again at its volume, to 0.003 eV/Å, and found its force constants by perturbation theory, at 300 eV and Γ. They were interpolated to 4×4×4 wavevectors, with the long-ranged forces of the Born charges. A mode's diffusivity sums its couplings to the others by the heat flux, and we gave that sum's delta function a Gaussian's standard deviation of 0.27 meV, which is four spacings of the lower half of the modes. The modes have Bose–Einstein statistics, and the structure is frozen at every temperature. Anharmonicity, the long free paths of sound waves, any electrons' heat and a film's interfaces are left out.", "known_error": "It usually reads low, and it failed its check on changes. For about 35 chalcogenide glasses and films at room temperature, it gave a median of about 0.75 of the measured value, and 0.6 to 1.15 for eight in ten. Most bulk selenides read about 0.7, as did Ge₂Sb₂Te₅, the best-measured film, while one laboratory's films and two Te-rich glasses mostly read high. It followed the changes among bulk Ge–Ga–Se glasses, but among like tellurides it did worse than assuming none. Other temperatures are unchecked, and many such glasses soften or crystallise below 600 K.", "at_300_k_w_per_m_k": 0.117, "along_x_y_and_z_at_300_k_w_per_m_k": [0.114, 0.12, 0.116], "by_temperature_w_per_m_k": {"100 K": 0.111, "150 K": 0.114, "200 K": 0.116, "250 K": 0.116, "300 K": 0.117, "400 K": 0.117, "500 K": 0.117, "600 K": 0.117}}, "dielectric_response": {"method": "Perturbation theory in r²SCAN+rVV10 by our DFT code, on one shifted k-point, with the ions' part from the harmonic modes at Γ. One soft mode can dominate that part in a cell.", "known_error": "These weren't checked against measurements, and defect levels in a quenched cell's gap can inflate them. In 99 chalcogenide cells the electronic constant was a median 6% above that of a method in VASP, and the static one 9%. In this cell, the program warned that the k-points may be too few for this response.", "electronic_dielectric_constant": 15.3, "static_dielectric_constant": 26.9, "mean_born_charges_e": {"Ge": 2.07, "Se": -1.92, "Te": -0.33}}, "notes_on_the_results": {"remarks": ["One melt gave no relaxation. The relaxation stalled."]}, "run_times": ["r²SCAN+rVV10 relaxation, perturbation theory with a field and Allen–Feldman sums in our DFT code (100 atoms): 3,507 s on 16 vCPUs (AMD EPYC)."]}